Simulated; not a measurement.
{"material": "Ba₀.₅Pb₀.₅Hf₀.₂₅Sn₀.₇₅O₃/KTaO₃ on KTaO₃(001)", "family": "junctions of perovskite oxides", "design": {"substrate": "KTaO3", "face": "001", "first": "Ba0.5Pb0.5Hf0.25Sn0.75O3", "second": "KTaO3"}, "junction": "Ba₀.₅Pb₀.₅Hf₀.₂₅Sn₀.₇₅O₃/KTaO₃ on KTaO₃(001)", "structure": "perovskite", "substrate": "KTaO₃", "face": "(001)", "method": {"program": "dft", "version": "0.2.0 for most permittivities and relaxations of superlattices", "settings": "PAW at 520 eV. Each layer is relaxed in r²SCAN as a strained bulk crystal. Its band edges are those of a dielectric-dependent hybrid, which is PBE0 with its share of exact exchange set once to the inverse of the layer's electronic permittivity in r²SCAN. r²SCAN adds the shifts from a finer k-mesh and from spin–orbit coupling. The potentials at the atoms of an r²SCAN superlattice line up the two layers, whose middles are held while the interfaces relax, and the barriers are the mean of its two interfaces'."}, "check_against_measurements": {"summary": "The barrier for holes was compared with five measured junctions (Schafranek et al., 2011; Treske et al., 2015; Baniecki et al., 2017; Kim et al., 2019; Hoffmann et al., 2026), which are too few for a verdict. Two of the five are photoemission values that their authors think 0.3 and 0.4 eV too small, and two more junctions were left out since laboratories disagree. Its mean error was 0.58 eV in a value, more than the measured values' mean size of 0.34 eV, and 0.43 eV in a change between two junctions, which beats predicting no change (0.73 eV) only through one of the five. Two barriers calculated as 1.1 eV were measured as 0.16 and 0.30 eV, and one calculated as −0.54 eV as 0.15 eV. HSE06, which hadn't been chosen beforehand, did better on the same five, with 0.37 eV in a value and 0.16 eV in a change. The barrier for electrons did worse than predicting no change, with a mean error of 1.2 eV on six junctions, whose values were derived from valence offsets and gaps, or from tunnelling fits that their authors call underestimates (Kim et al., 2017 and 2019; Cho et al., 2021). Alloys and the gaps are unchecked.", "properties": {"barrier for holes": {"bar": "missed, with too few cases, an error in a change of 0.43 eV, against a bar of 0.35 and 0.73 for predicting no change, and an error in a value of 0.58 eV, against a bar of 0.17", "least_change_taken_as_resolved": "0.75 eV"}}, "failed": {"barrier for electrons": "an error in a change of 0.83 eV, against a bar of 0.13 and 0.27 for predicting no change"}}, "warnings": "An alloy is one small ordered cell, the interfaces are undoped, and the atoms don't vibrate. Whether a layer could be grown, or would relax its strain, separate or take another structure, is untested. Each bulk layer keeps a centre of inversion, so a ferroelectric is calculated unpolarised. The superlattice's free planes can polarise. In five junctions with a titanate, barring their moves in the plane changed the r²SCAN line-up by up to 0.05 eV. Relaxed in the DFT code's r²SCAN, eleven alloys' lattice constants lay from 0.1% below to 0.8% above the interpolated ones, so an alloy's strains can be out by that much. Two B cations in equal amounts are in rock-salt order, whose gap may be far from a random alloy's. The layers share an AO plane at one interface and a BO₂ plane at the other, and the barriers are the mean of the two. Those planes leave no charge even where the cations' valences differ, so any electron gas is left out.", "definitions": "The barrier for electrons is the second layer's conduction edge less the first's, and that for holes is the first's valence edge less the second's. Of the four methods, the last is the result, and the only one that the check against measurements speaks of. The substrate only sets the lattice in the plane. Strain is positive under tension, against a lattice that in an alloy is interpolated linearly between calculated ones.", "barriers_from_the_first_layer_into_the_second_eV": {"r²SCAN": {"electrons": -0.903, "holes": 0.301}, "HSE06": {"electrons": -0.856, "holes": 0.491}, "dielectric-dependent hybrid": {"electrons": -0.826, "holes": 0.457}, "that hybrid with spin–orbit coupling": {"electrons": -0.958, "holes": 0.459}}, "calculated_alignment": "staggered (type II)", "layers": [{"material": "Ba₀.₅Pb₀.₅Hf₀.₂₅Sn₀.₇₅O₃", "is_an_ordered_model_of_an_alloy": true, "strains_along_the_cell_vectors_in_the_plane_percent": [-2.97, -2.97], "principal_strains_in_the_plane_percent": [-2.97, -2.97], "strain_along_the_growth_percent": 3.03, "mean_bonds_A": {"Hf–O": 2.063, "Sn–O": 2.052}, "mean_B_O_B_angles_degrees": {"in the plane": 161.8, "across the plane": 172.6}, "electronic_permittivity_r2scan": 4.86, "share_of_exact_exchange": 0.206, "orbitals_of_the_edges_r2scan": {"valence": {"O 2s": 0.005, "O 2p": 0.72, "Sn 5p": 0.011, "Pb 6s": 0.252, "Pb 6p": 0.009}, "conduction": {"O 2s": 0.167, "O 2p": 0.217, "Hf 6s": 0.021, "Hf 5d": 0.01, "Sn 5s": 0.531, "Ba 6s": 0.018, "Pb 6s": 0.022, "Pb 6p": 0.008}}, "gap_eV": {"r²SCAN": 3.228, "HSE06": 3.944, "dielectric-dependent hybrid": 4.292, "that hybrid with spin–orbit coupling": 4.274}, "structure_before_relaxing_A": {"symbols": ["O", "O", "O", "O", "O", "O", "O", "O", "O", "O", "O", "O", "Hf", "Sn", "Sn", "Sn", "Ba", "Pb", "Ba", "Pb"], "cell": [[5.643, 0.0, 0.0], [0.0, 5.643, 0.0], [0.0, 0.0, 8.374362]], "positions": [[1.269675, 1.551825, -0.209386], [4.091175, 1.269675, 0.209386], [1.551825, 4.373325, -0.209386], [4.373325, 4.091175, 0.209386], [0.282113, 0.0, 2.09359], [2.539387, 2.8215, 2.09359], [1.551825, 1.269675, 4.396567], [4.373325, 1.551825, 3.977795], [1.269675, 4.091175, 4.396567], [4.091175, 4.373325, 3.977795], [-0.282113, 0.0, 6.280771], [3.103613, 2.8215, 6.280771], [0.0, 0.0, 0.0], [2.8215, 2.8215, 0.0], [0.0, 0.0, 4.187181], [2.8215, 2.8215, 4.187181], [2.8215, 0.0, 2.09359], [0.0, 2.8215, 2.09359], [2.8215, 0.0, 6.280771], [0.0, 2.8215, 6.280771]]}, "structure_after_relaxing_A": {"symbols": ["O", "O", "O", "O", "O", "O", "O", "O", "O", "O", "O", "O", "Hf", "Sn", "Sn", "Sn", "Ba", "Pb", "Ba", "Pb"], "cell": [[5.643, 0.0, 0.0], [0.0, 5.643, 0.0], [-0.016841, -0.028309, 8.473216]], "positions": [[1.197539, 1.598293, 8.450931], [4.017509, 1.212712, 0.049757], [1.608651, 4.401979, 8.423459], [4.42862, 4.016398, 0.022285], [0.048839, -0.084882, 2.129118], [2.638798, 2.844121, 2.135966], [1.633742, 1.166366, 4.254839], [4.477175, 1.650198, 4.164802], [1.148985, 3.964493, 4.308414], [3.992417, 4.448326, 4.218377], [5.57732, 0.056573, 6.344098], [2.987361, 2.770571, 6.33725], [-0.0, 0.0, -0.0], [2.8215, 2.8215, -0.0], [-0.00842, -0.014154, 4.236608], [2.81308, 2.807346, 4.236608], [2.834094, 0.004314, 2.117937], [0.109506, 2.875096, 2.143237], [2.792066, -0.032623, 6.355279], [-0.126347, 2.739595, 6.329979]]}}, {"material": "KTaO₃", "is_an_ordered_model_of_an_alloy": false, "strains_along_the_cell_vectors_in_the_plane_percent": [0.0, 0.0], "principal_strains_in_the_plane_percent": [0.0, 0.0], "strain_along_the_growth_percent": -0.0, "mean_bonds_A": {"Ta–O": 1.995}, "mean_B_O_B_angles_degrees": {"in the plane": 180.0, "across the plane": 180.0}, "electronic_permittivity_r2scan": 4.91, "share_of_exact_exchange": 0.204, "orbitals_of_the_edges_r2scan": {"valence": {"O 2p": 1.0}, "conduction": {"Ta 5d": 1.0}}, "gap_eV": {"r²SCAN": 2.626, "HSE06": 3.579, "dielectric-dependent hybrid": 3.922, "that hybrid with spin–orbit coupling": 3.775}, "structure_before_relaxing_A": {"symbols": ["O", "O", "O", "O", "O", "O", "O", "O", "O", "O", "O", "O", "Ta", "Ta", "Ta", "Ta", "K", "K", "K", "K"], "cell": [[5.643, 0.0, 0.0], [0.0, 5.643, 0.0], [0.0, 0.0, 7.98]], "positions": [[1.269675, 1.551825, -0.19951], [4.091175, 1.269675, 0.19951], [1.551825, 4.373325, -0.19951], [4.373325, 4.091175, 0.19951], [0.282136, 0.0, 1.995], [2.539364, 2.8215, 1.995], [1.269675, 1.551825, 4.18951], [4.091175, 1.269675, 3.79049], [1.551825, 4.373325, 4.18951], [4.373325, 4.091175, 3.79049], [-0.282136, 0.0, 5.985], [3.103636, 2.8215, 5.985], [0.0, 0.0, 0.0], [2.8215, 2.8215, 0.0], [0.0, 0.0, 3.99], [2.8215, 2.8215, 3.99], [2.8215, 0.0, 1.995], [0.0, 2.8215, 1.995], [2.8215, 0.0, 5.985], [0.0, 2.8215, 5.985]]}, "structure_after_relaxing_A": {"symbols": ["O", "O", "O", "O", "O", "O", "O", "O", "O", "O", "O", "O", "Ta", "Ta", "Ta", "Ta", "K", "K", "K", "K"], "cell": [[5.643, 0.0, 0.0], [0.0, 5.643, 0.0], [0.0, 0.0, 7.979833]], "positions": [[1.410542, 1.410984, 7.979311], [4.232042, 1.410516, 0.000522], [1.410958, 4.232484, 7.979311], [4.232458, 4.232016, 0.000522], [0.000791, -5.2e-05, 1.994958], [2.820709, 2.821448, 1.994958], [1.410542, 1.410984, 3.990439], [4.232042, 1.410516, 3.989395], [1.410958, 4.232484, 3.990439], [4.232458, 4.232016, 3.989395], [5.642209, 5.2e-05, 5.984875], [2.822291, 2.821552, 5.984875], [0.0, -0.0, 0.0], [2.8215, 2.8215, 0.0], [0.0, -0.0, 3.989917], [2.8215, 2.8215, 3.989917], [2.821659, -0.000217, 1.994958], [-0.000159, 2.821283, 1.994958], [2.821341, 0.000217, 5.984875], [0.000159, 2.821717, 5.984875]]}}], "superlattice": {"thicknesses_A": {"Ba₀.₅Pb₀.₅Hf₀.₂₅Sn₀.₇₅O₃": 23.3, "KTaO₃": 25.9}, "atoms_held": [1, 3, 6, 8, 11, 14, 17, 20, 23, 26, 29, 31, 34, 36, 39, 42, 45, 48, 51, 53, 56, 59, 63, 66, 70, 73, 76, 79, 82, 85, 89, 92, 95, 98, 102, 105, 108, 111, 115, 118], "structure_before_relaxing_A": {"symbols": ["O", "O", "O", "O", "O", "O", "O", "O", "O", "O", "O", "O", "O", "O", "O", "O", "O", "O", "O", "O", "O", "O", "O", "O", "O", "O", "O", "O", "O", "O", "O", "O", "O", "Hf", "Hf", "Hf", "Sn", "Sn", "Sn", "Sn", "Sn", "Sn", "Sn", "Sn", "Ba", "Ba", "Ba", "Pb", "Pb", "Pb", "Ba", "Ba", "Pb", "Pb", "Pb", "O", "O", "O", "O", "O", "O", "O", "O", "O", "O", "O", "O", "O", "O", "O", "O", "O", "O", "O", "O", "O", "O", "O", "O", "O", "O", "O", "O", "O", "O", "O", "O", "O", "O", "O", "O", "O", "O", "O", "Ta", "Ta", "Ta", "Ta", "Ta", "Ta", "Ta", "Ta", "Ta", "Ta", "Ta", "Ta", "Ta", "K", "K", "K", "K", "K", "K", "K", "K", "K", "K", "K", "K", "K"], "cell": [[5.643, 0.0, 0.0], [0.0, 5.643, 0.0], [-0.046313, -0.07785, 49.235801]], "positions": [[1.168067, 1.548752, 49.213516], [1.197539, 1.598293, 8.450931], [1.180698, 1.569984, 16.924147], [4.000668, 1.184403, 8.522973], [3.983827, 1.156094, 16.996189], [1.579179, 4.352438, 49.186044], [1.608651, 4.401979, 8.423459], [1.59181, 4.37367, 16.896675], [4.411779, 3.988089, 8.495501], [4.394938, 3.95978, 16.968717], [0.048839, 5.558118, 2.129118], [0.031998, 5.529809, 10.602334], [0.015157, 5.5015, 19.07555], [2.638798, 2.844121, 2.135966], [2.621957, 2.815812, 10.609182], [2.605116, 2.787503, 19.082398], [1.633742, 1.166366, 4.254839], [1.616901, 1.138057, 12.728055], [1.60006, 1.109748, 21.201271], [4.477175, 1.650198, 4.164802], [4.460334, 1.621889, 12.638018], [4.443493, 1.59358, 21.111234], [1.148985, 3.964493, 4.308414], [1.132144, 3.936184, 12.78163], [1.115303, 3.907875, 21.254846], [3.992417, 4.448326, 4.218377], [3.975576, 4.420017, 12.691593], [3.958735, 4.391708, 21.164809], [5.57732, 0.056573, 6.344098], [5.560479, 0.028264, 14.817314], [2.987361, 2.770571, 6.33725], [2.97052, 2.742262, 14.810466], [2.953679, 2.713953, 23.283682], [-0.0, -0.0, 0.0], [5.626159, 5.614691, 8.473216], [5.609318, 5.586382, 16.946432], [2.804659, 2.793191, 8.473216], [2.787818, 2.764882, 16.946432], [5.63458, 5.628846, 4.236608], [5.617739, 5.600537, 12.709824], [5.600898, 5.572228, 21.18304], [2.81308, 2.807346, 4.236608], [2.796239, 2.779037, 12.709824], [2.779398, 2.750728, 21.18304], [2.834094, 0.004314, 2.117937], [2.817253, 5.619005, 10.591153], [2.800412, 5.590696, 19.064369], [0.109506, 2.875096, 2.143237], [0.092665, 2.846787, 10.616453], [0.075824, 2.818478, 19.089669], [2.792066, 5.610377, 6.355279], [2.775225, 5.582068, 14.828495], [5.516653, 2.739595, 6.329979], [5.499812, 2.711286, 14.803195], [5.482971, 2.682977, 23.276411], [1.364229, 1.333134, 25.29578], [1.364229, 1.333134, 33.275613], [1.364229, 1.333134, 41.255446], [4.185729, 1.332666, 25.296824], [4.185729, 1.332666, 33.276657], [4.185729, 1.332666, 41.25649], [4.232042, 1.410516, 0.000522], [1.364645, 4.154634, 25.29578], [1.364645, 4.154634, 33.275613], [1.364645, 4.154634, 41.255446], [4.186145, 4.154166, 25.296824], [4.186145, 4.154166, 33.276657], [4.186145, 4.154166, 41.25649], [4.232458, 4.232016, 0.000522], [5.597478, 5.565098, 27.29126], [5.597478, 5.565098, 35.271093], [5.597478, 5.565098, 43.250926], [2.774396, 2.743598, 27.29126], [2.774396, 2.743598, 35.271093], [2.774396, 2.743598, 43.250926], [1.364229, 1.333134, 29.286741], [1.364229, 1.333134, 37.266574], [1.364229, 1.333134, 45.246407], [4.185729, 1.332666, 29.285697], [4.185729, 1.332666, 37.26553], [4.185729, 1.332666, 45.245363], [1.364645, 4.154634, 29.286741], [1.364645, 4.154634, 37.266574], [1.364645, 4.154634, 45.246407], [4.186145, 4.154166, 29.285697], [4.186145, 4.154166, 37.26553], [4.186145, 4.154166, 45.245363], [5.595896, 5.565202, 23.301344], [5.595896, 5.565202, 31.281177], [5.595896, 5.565202, 39.26101], [5.595896, 5.565202, 47.240843], [2.775978, 2.743702, 31.281177], [2.775978, 2.743702, 39.26101], [2.775978, 2.743702, 47.240843], [5.596687, 5.56515, 25.296302], [5.596687, 5.56515, 33.276135], [5.596687, 5.56515, 41.255968], [2.775187, 2.74365, 25.296302], [2.775187, 2.74365, 33.276135], [2.775187, 2.74365, 41.255968], [2.8215, 2.8215, -0.0], [5.596687, 5.56515, 29.286219], [5.596687, 5.56515, 37.266052], [5.596687, 5.56515, 45.245885], [2.775187, 2.74365, 29.286219], [2.775187, 2.74365, 37.266052], [2.775187, 2.74365, 45.245885], [2.775346, 5.564933, 27.29126], [2.775346, 5.564933, 35.271093], [2.775346, 5.564933, 43.250926], [5.596528, 2.743433, 27.29126], [5.596528, 2.743433, 35.271093], [5.596528, 2.743433, 43.250926], [2.775028, 5.565367, 23.301344], [2.775028, 5.565367, 31.281177], [2.775028, 5.565367, 39.26101], [2.775028, 5.565367, 47.240843], [5.596846, 2.743867, 31.281177], [5.596846, 2.743867, 39.26101], [5.596846, 2.743867, 47.240843]]}, "structure_after_relaxing_A": {"symbols": ["O", "O", "O", "O", "O", "O", "O", "O", "O", "O", "O", "O", "O", "O", "O", "O", "O", "O", "O", "O", "O", "O", "O", "O", "O", "O", "O", "O", "O", "O", "O", "O", "O", "Hf", "Hf", "Hf", "Sn", "Sn", "Sn", "Sn", "Sn", "Sn", "Sn", "Sn", "Ba", "Ba", "Ba", "Pb", "Pb", "Pb", "Ba", "Ba", "Pb", "Pb", "Pb", "O", "O", "O", "O", "O", "O", "O", "O", "O", "O", "O", "O", "O", "O", "O", "O", "O", "O", "O", "O", "O", "O", "O", "O", "O", "O", "O", "O", "O", "O", "O", "O", "O", "O", "O", "O", "O", "O", "O", "Ta", "Ta", "Ta", "Ta", "Ta", "Ta", "Ta", "Ta", "Ta", "Ta", "Ta", "Ta", "Ta", "K", "K", "K", "K", "K", "K", "K", "K", "K", "K", "K", "K", "K"], "cell": [[5.643, 0.0, 0.0], [0.0, 5.643, 0.0], [-0.046313, -0.07785, 49.235801]], "positions": [[1.352066, 1.39545, 49.346368], [1.197539, 1.598293, 8.450931], [1.167114, 1.582931, 16.922328], [4.000668, 1.184403, 8.522973], [3.973279, 1.145663, 16.997569], [1.424753, 4.153496, 49.315566], [1.608651, 4.401979, 8.423459], [1.601035, 4.382942, 16.920852], [4.411779, 3.988089, 8.495501], [4.399732, 3.953985, 16.978099], [0.033444, 5.524822, 2.166511], [0.031998, 5.529809, 10.602334], [0.005944, 5.599289, 19.081938], [2.70078, 2.842937, 2.125105], [2.621957, 2.815812, 10.609182], [2.618262, 2.757869, 19.090691], [1.639372, 1.16864, 4.257806], [1.616901, 1.138057, 12.728055], [1.549031, 1.158753, 21.216685], [4.485669, 1.658258, 4.180488], [4.460334, 1.621889, 12.638018], [4.442472, 1.591256, 21.169058], [1.151326, 3.961008, 4.298193], [1.132144, 3.936184, 12.78163], [1.108456, 3.900325, 21.216077], [3.996476, 4.446871, 4.238912], [3.975576, 4.420017, 12.691593], [3.992191, 4.357684, 21.177406], [5.5837, 0.044814, 6.348582], [5.560479, 0.028264, 14.817314], [2.985253, 2.773219, 6.341158], [2.97052, 2.742262, 14.810466], [2.805467, 2.744337, 23.305733], [-0.001887, 0.005544, 0.029002], [5.626159, 5.614691, 8.473216], [5.606425, 5.578744, 16.953121], [2.804659, 2.793191, 8.473216], [2.788729, 2.762592, 16.952487], [5.636376, 5.634814, 4.249134], [5.617739, 5.600537, 12.709824], [5.602006, 5.56519, 21.192335], [2.818114, 2.80782, 4.235263], [2.796239, 2.779037, 12.709824], [2.785072, 2.752254, 21.199214], [2.83364, 0.009959, 2.117096], [2.817253, 5.619005, 10.591153], [2.798957, 5.575749, 19.097185], [0.099979, 2.915925, 2.183565], [0.092665, 2.846787, 10.616453], [0.083841, 2.718199, 19.080489], [2.793468, 5.613795, 6.359559], [2.775225, 5.582068, 14.828495], [5.515819, 2.756277, 6.336674], [5.499812, 2.711286, 14.803195], [5.596291, 2.718492, 23.094214], [1.365324, 1.344288, 25.282801], [1.364229, 1.333134, 33.275613], [1.364931, 1.333855, 41.253615], [4.193259, 1.334521, 25.29694], [4.185729, 1.332666, 33.276657], [4.182636, 1.3338, 41.255538], [4.143616, 1.392586, 0.146725], [1.375284, 4.159656, 25.279431], [1.364645, 4.154634, 33.275613], [1.364841, 4.15169, 41.252888], [4.206669, 4.145774, 25.2913], [4.186145, 4.154166, 33.276657], [4.182801, 4.151666, 41.254825], [4.22524, 4.157289, 0.125212], [5.605839, 5.565061, 27.282096], [5.597478, 5.565098, 35.271093], [5.5965, 5.562389, 43.240564], [2.776993, 2.746769, 27.282013], [2.774396, 2.743598, 35.271093], [2.769741, 2.74355, 43.253759], [1.367202, 1.333978, 29.280963], [1.364229, 1.333134, 37.266574], [1.365317, 1.334202, 45.246085], [4.188315, 1.333613, 29.278292], [4.185729, 1.332666, 37.26553], [4.179597, 1.336257, 45.236834], [1.366984, 4.154998, 29.282124], [1.364645, 4.154634, 37.266574], [1.364257, 4.148182, 45.251167], [4.188049, 4.155844, 29.279401], [4.186145, 4.154166, 37.26553], [4.177209, 4.149455, 45.242551], [5.588833, 5.584101, 23.304325], [5.597247, 5.566091, 31.277699], [5.595896, 5.565202, 39.26101], [5.578317, 5.568042, 47.204386], [2.777628, 2.744086, 31.277846], [2.775978, 2.743702, 39.26101], [2.782795, 2.730351, 47.268404], [5.587108, 5.558807, 25.27791], [5.596687, 5.56515, 33.276135], [5.595524, 5.564195, 41.263801], [2.768265, 2.73896, 25.279943], [2.775187, 2.74365, 33.276135], [2.773827, 2.742881, 41.243991], [2.82191, 2.819725, -0.014276], [5.598513, 5.566596, 29.278933], [5.596687, 5.56515, 37.266052], [5.592359, 5.560932, 45.26298], [2.776634, 2.745352, 29.279934], [2.775187, 2.74365, 37.266052], [2.772837, 2.738238, 45.221118], [2.775127, 5.566597, 27.286644], [2.775346, 5.564933, 35.271093], [2.772361, 5.56256, 43.247305], [5.597331, 2.744121, 27.286679], [5.596528, 2.743433, 35.271093], [5.594575, 2.741585, 43.247948], [2.773464, 5.563357, 23.266914], [2.776435, 5.565751, 31.277819], [2.775028, 5.565367, 39.26101], [2.768853, 5.560458, 47.240428], [5.597797, 2.744148, 31.277717], [5.596846, 2.743867, 39.26101], [5.596482, 2.744319, 47.254185]]}}, "run_times": ["r²SCAN relaxation of a strained layer in the DFT code, 4 runs (20 atoms): 20 to 147 s each on 16 vCPUs (AMD EPYC, Intel Xeon).", "r²SCAN bands and permittivity of a strained layer in the DFT code, 2 runs (20 atoms): 50 to 207 s each on 16 vCPUs (AMD EPYC, Intel Xeon).", "r²SCAN, HSE06, dielectric-dependent hybrid and spin–orbit levels of a strained layer in the DFT code, 2 runs (20 atoms): 105 to 422 s each on 16 vCPUs (AMD EPYC, Intel Xeon).", "r²SCAN relaxation of the superlattice (120 atoms): 354 s on 16 vCPUs (Intel Xeon)."]}